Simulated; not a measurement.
{"formula": "Ba3Nb2MoO9", "space_group": "P-3m1", "property": "orbital make-up of the electronic states", "method": {"name": "r²SCAN+U (U = 2.7 eV on Mo), with Löwdin's projections of the states", "program": "our DFT code", "known_error": "In our tests on eleven compounds of Cr to Ni, VASP's U, which acts on other orbitals than our DFT code's, gave the d states 1 to 9 points more of the valence edge, in one made the lowest empty state another band's, and moved the d states' centre up by up to 0.4 eV and the anion's p down by up to 0.6 in the five where those were compared, while another choice of orbitals often changes a share by 10 to 60% of itself."}, "notes": ["Our DFT code projects the states on free atoms' orbitals, made orthogonal by Löwdin's method, and our own script averages over energy, so counts and shares are approximate.", "A shell's centre is the mean energy of the middle 80% of its filled states, over all its element's atoms, and its marks are the means around their 10% and 90% points. Its count includes its share of the bonds, so a formally empty shell has one too.", "What a shell has below the lowest energy that is counted, as in the 2s bands of N, O and F, is left out, so its count can be short.", "Energies are from the Fermi level, and states are counted down to −12 eV, or −17 for Ba 5p. A shell may have gaps between its marks, so its centre is a mean and needn't be a level. Weight in a distant band can pull a mark far out, and the centre too.", "The U lowers the filled states of the shell that it acts on and raises the empty ones, so these figures depend on its size.", "Densities of states are of both spins, and are converged to about 5%, except beside narrow peaks and in dips. Those at the Fermi level are averaged over about 0.1 eV, so beside a steep edge they take in its tail.", "The rest of the states lies in shells that aren't named, such as most elements' outer s, or in no orbital, as between the atoms. Most metals' empty p shells aren't projected on, so their neighbours' counts and shares take in part of that weight.", "The empty d shell of Ba is projected on for the shares, and not for the counts.", "The d shell of Ba is wide enough to take in part of the neighbours' states, so its weight at the Fermi level can be too high.", "These states are calculated without spin–orbit coupling, which would split Ba 5p.", "The remaining notes are on the crystal's structure and ground state.", "r²SCAN+U can choose the wrong magnetic order, or give one to a crystal that really has none."], "caution": "The crystal's structure or ground state is in some doubt; see the notes after the results.", "values": {"filled_shells": {"Ba 5p": {"electrons_per_atom": 5.9, "centre_eV": -13.78, "lower_mark_eV": -14.1, "upper_mark_eV": -12.4}, "Nb 4d": {"electrons_per_atom": 2.7, "centre_eV": -6.05, "lower_mark_eV": -7.8, "upper_mark_eV": -1.0}, "Mo 4d": {"electrons_per_atom": 4.1, "centre_eV": -4.52, "lower_mark_eV": -7.3, "upper_mark_eV": -1.7}, "O 2p": {"electrons_per_atom": 5.0, "centre_eV": -5.41, "lower_mark_eV": -7.3, "upper_mark_eV": -4.0}}, "states_at_the_fermi_level_per_eV_per_atom": 0.15, "mean_states_per_eV_per_atom_in_ranges_from_the_fermi_level": {"−1.5 to 0 eV": 0.045, "−0.3 to 0 eV": 0.13, "0 to 0.3 eV": 0.14, "0 to 1.5 eV": 0.36}, "shares_at_the_fermi_level_percent": {"Nb 4d": 71, "O 2p": 15, "Mo 4d": 8, "Ba 5d": 4, "the rest": 2}, "states_at_the_fermi_level_per_eV_per_atom_of_its_element": {"Ba 5d": 0.033, "Nb 4d": 0.79, "Mo 4d": 0.17, "O 2p": 0.037}}, "structure": {"cell": {"a": 5.81, "c": 7.125}, "sites": [["Ba", "1a", 0, 0, 0], ["Ba", "2d", "1/3", "2/3", 0.3366], ["Nb", "2d", "1/3", "2/3", 0.8311], ["Mo", "1b", 0, 0, 0.5], ["O", "3e", 0.5, 0, 0], ["O", "6i", 0.1707, 0.8293, 0.6736]], "relaxed_in": "r²SCAN+U (U = 2.7 eV on Mo)", "starting_structure": "a calculated one from the Alexandria database"}, "ground_state": {"method": "r²SCAN+U", "program": "our DFT code", "energy_above_hull_meV_per_atom": 25, "magnetic_order": "ferromagnetic"}, "notes_on_the_results": {"notes": ["Within 1.5 eV of the Fermi level the density of states, per eV and atom and averaged over about 0.1 eV, is highest (0.62) at +1.20 eV. Unaveraged, it is under 0.002, as in a gap or a very light band, from about −1.58 to −0.68 eV.", "The remaining notes are on the crystal's structure and ground state.", "The lowest calculated mixture of competing phases rests on the fitted energy of Mo, with which that metal's compounds are usually off by 0.1 eV for each of its atoms, and seldom by over 0.3. Alloys and other metal-rich compounds of Mo are left out in r²SCAN+U, and one of them might lower the mixture.", "The Mo ions lie on a symmetry axis and, by a rough count from the net moment, may have their d level partly filled. Uniform strains that split it led to no clearly lower state, but no run started from a Jahn–Teller distortion that alternates from ion to ion. So r²SCAN+U could have missed a gap that needs such a distortion, or an order of the orbitals or charges.", "The electrons with a U may settle in several states, and this is the lowest that a search found in this cell.", "The ground state's Fermi level lies about 0.7 eV above a gap of about 0.9 eV, with 1 electron between them for every 15 atoms.", "The crystal comes out as a metal with its U, which suits insulators: a U favours moments, and an order of charges or orbitals that would open a gap can be missed."]}, "run_times": {"this_property": ["Our DFT code, r²SCAN+U single point with density of states, 2 runs (15 atoms, 245 k-points, 1,521-point k-mesh for the density of states, spin-polarised): 35 to 49 s each on 16 vCPUs (AMD EPYC).", "Of these, the runs added for the analysis of the shells (methods run: r²SCAN+U) used 13 vCPU-minutes.", "Of these, the runs added for the analysis of the Fermi level (methods run: r²SCAN+U) used 9.3 vCPU-minutes.", "A calculation may also rest on runs that weren't added for it."]}}